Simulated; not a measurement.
{"formula": "C5H9NO6P2S", "space_group": "P-1", "property": "effective masses", "method": {"name": "r²SCAN+rVV10 without spin–orbit coupling or phonons, as the bare bands' conductivity masses, averaged over each edge's carriers at 300 K", "program": "The DFT code and BoltzTraP2 26.3.1"}, "notes": ["A carrier's mass is the harmonic mean over directions.", "The distance to the next band is the least at one k-point, among the states within 0.1 eV of the edge.", "A density-of-states mass gives the effective density of states at 300 K, and can lie under the conductivity mass where a band isn't parabolic.", "Values are capped at 50 mₑ. A heavier mass is only rough, and the interpolation's noise can make it far too light.", "Coordinates of k are in the reciprocal axes of the conventional cell.", "The remaining notes are on the crystal's structure and ground state.", "In a crystal of molecules, the gap in r²SCAN+rVV10 was typically 35 to 45% narrower than by G₀W₀ in our tests."], "structure": {"cell": {"a": 7.158, "b": 8.345, "c": 8.826, "alpha": 109.44, "beta": 107.33, "gamma": 97.45}, "sites": [["C", "2i", 0.0805, 0.1894, 0.3929], ["C", "2i", 0.1749, 0.1522, 0.2607], ["C", "2i", 0.2267, 0.3179, 0.5741], ["C", "2i", 0.2666, 0.9829, 0.0478], ["C", "2i", 0.3321, 0.1428, 0.0483], ["H", "2i", 0.0151, 0.0644, 0.3942], ["H", "2i", 0.0442, 0.7526, 0.6476], ["H", "2i", 0.108, 0.8823, 0.1833], ["H", "2i", 0.2381, 0.6599, 0.4096], ["H", "2i", 0.2707, 0.8563, 0.9642], ["H", "2i", 0.2925, 0.4395, 0.566], ["H", "2i", 0.3106, 0.5877, 0.9723], ["H", "2i", 0.3854, 0.9503, 0.5695], ["H", "2i", 0.3968, 0.1753, 0.9632], ["P", "2i", 0.0896, 0.3853, 0.7188], ["P", "2i", 0.4404, 0.2375, 0.6645], ["O", "2i", 0.0471, 0.2532, 0.7909], ["O", "2i", 0.1046, 0.5811, 0.3929], ["O", "2i", 0.2141, 0.5729, 0.8537], ["O", "2i", 0.3451, 0.0471, 0.646], ["O", "2i", 0.4334, 0.781, 0.4494], ["O", "2i", 0.4574, 0.6406, 0.15], ["N", "2i", 0.1797, 0.9919, 0.1685], ["S", "2i", 0.2799, 0.3026, 0.1991]], "relaxed_in": "r²SCAN+rVV10", "starting_structure": "a measured one from the Crystallography Open Database"}, "values": {"electron_mass_mₑ": 13, "electron_masses_by_direction_mₑ": {"at 10° from [111]": 6.6, "at 19° from a": 17, "at 10° from [01−1]": 49}, "electron_density_of_states_mass_mₑ": 11, "effective_density_of_conduction_states_at_300_K_per_cm3": 8.7e+20, "conduction_bottom_at": "near k = (−0.1, 0.38, 0.19)", "distance_to_the_next_conduction_band_eV": 0.01, "hole_mass_mₑ": 7.5, "hole_masses_by_direction_mₑ": {"at 2° from a": 2.9, "at 7° from the normal to the ab plane": 23, "at 11° from b": "over 50"}, "hole_density_of_states_mass_mₑ": 7.3, "effective_density_of_valence_states_at_300_K_per_cm3": 5e+20, "valence_top_at": "zone-boundary point k = (0.5, 0, 0)", "distance_to_the_next_valence_band_eV": 0.3}, "ground_state": {"method": "r²SCAN+rVV10", "program": "dft", "energy_above_hull_meV_per_atom": 131, "magnetic_order": "none"}, "notes_on_the_results": {"notes": ["Holes, whose edge lies at the zone-boundary point k = (0.5, 0, 0): 2.92 mₑ at 2° from a, 22.9 at 7° from the normal to the ab plane and 74 at 11° from b, with a harmonic mean of 7.51. Their density-of-states mass, with all bands and valleys, is 7.34 mₑ. At the edge's own wavevector, the next band lies 0.42 eV lower. Among the states within 0.1 eV of the edge, that vertical distance falls to about 0.30 eV."], "on_the_method": {"known_error": "We have no test on crystals of molecules or on bands as narrow as its electrons' and holes', whose masses depend strongly on the functional, and whose real carriers often hop as small polarons."}}, "run_times": {"this_property": ["r²SCAN+rVV10 single point with band energies, 5 runs (48 atoms, 36 k-points): from 6 s (bands at 1 k-point) to 44 s (bands at 320 k-points) on 16 vCPUs, summing to 2.2 min.", "BoltzTraP2, band interpolation and Boltzmann transport (48 atoms, 4 bands, 334 irreducible k-points): 3 s on 4 vCPUs (Intel Xeon).", "Together these used 36 vCPU-minutes."]}}